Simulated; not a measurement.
{"formula": "(NH4)2Mg3(HPO4)4·8H2O", "space_group": "P-1", "property": "effective masses", "method": {"name": "r²SCAN+rVV10 without spin–orbit coupling or phonons, as the bare bands' conductivity masses, averaged over each edge's carriers at 300 K", "program": "The DFT code and BoltzTraP2 26.3.1", "known_error": "We have no test on bands as narrow as its holes', whose masses depend strongly on the functional, and whose real carriers often hop as small polarons, while in our tests the electrons' masses of 12 semiconductors were 8% off HSE06's."}, "notes": ["A carrier's mass is the harmonic mean over directions.", "The distance to the next band is the least at one k-point, among the states within 0.1 eV of the edge.", "A density-of-states mass gives the effective density of states at 300 K, and can lie under the conductivity mass where a band isn't parabolic.", "Values are capped at 50 mₑ. A heavier mass is only rough, and the interpolation's noise can make it far too light.", "Coordinates of k are in the reciprocal axes of the conventional cell.", "The remaining notes are on the crystal's structure and ground state.", "The gap in r²SCAN+rVV10 is typically 20 to 30% too narrow, by our tests."], "structure": {"cell": {"a": 6.658, "b": 7.552, "c": 10.673, "alpha": 105.26, "beta": 96.99, "gamma": 98.3}, "sites": [["N", "2i", 0.3149, 0.5292, 0.2099], ["H", "2i", 0.0154, 0.7774, 0.7222], ["H", "2i", 0.1014, 0.8207, 0.4134], ["H", "2i", 0.1522, 0.3782, 0.7309], ["H", "2i", 0.1841, 0.2691, 0.9093], ["H", "2i", 0.1786, 0.4344, 0.18], ["H", "2i", 0.2665, 0.0511, 0.2342], ["H", "2i", 0.2883, 0.8795, 0.1166], ["H", "2i", 0.2995, 0.9645, 0.4167], ["H", "2i", 0.3025, 0.6335, 0.2918], ["H", "2i", 0.3036, 0.1189, 0.6572], ["H", "2i", 0.3248, 0.0658, 0.7875], ["H", "2i", 0.3425, 0.5863, 0.134], ["H", "2i", 0.3791, 0.2178, 0.9784], ["H", "2i", 0.4312, 0.459, 0.2316], ["Mg", "1a", 0, 0, 0], ["Mg", "2i", 0.3371, 0.7644, 0.5995], ["P", "2i", 0.2021, 0.303, 0.4682], ["P", "2i", 0.2457, 0.6588, 0.871], ["O", "2i", 0.0162, 0.7796, 0.6288], ["O", "2i", 0.0627, 0.7629, 0.8723], ["O", "2i", 0.1467, 0.4412, 0.827], ["O", "2i", 0.1599, 0.2553, 0.5945], ["O", "2i", 0.1971, 0.966, 0.1492], ["O", "2i", 0.2301, 0.1709, 0.9438], ["O", "2i", 0.2531, 0.84, 0.4271], ["O", "2i", 0.2586, 0.5069, 0.4806], ["O", "2i", 0.3548, 0.1892, 0.4038], ["O", "2i", 0.3713, 0.7011, 0.0078], ["O", "2i", 0.3808, 0.0482, 0.7056], ["O", "2i", 0.3762, 0.6926, 0.7695]], "relaxed_in": "r²SCAN+rVV10", "starting_structure": "a measured one from the Crystallography Open Database"}, "values": {"electron_mass_mₑ": 0.51, "electron_masses_by_direction_mₑ": {"at 6° from [01−1]": 0.5, "at 27° from [111]": 0.51, "at 17° from [1−1−1]": 0.52}, "electron_mass_within_layers_mₑ": 0.51, "electron_density_of_states_mass_mₑ": 0.5, "effective_density_of_conduction_states_at_300_K_per_cm3": 9e+18, "conduction_bottom_at": "Γ", "distance_to_the_next_conduction_band_eV": 1.58, "hole_mass_mₑ": 25, "hole_masses_by_direction_mₑ": {"at 13° from [11−1]": 15, "at 10° from [111]": 27, "at 19° from [1−10]": "over 50"}, "hole_mass_within_layers_mₑ": 34, "hole_density_of_states_mass_mₑ": 17, "effective_density_of_valence_states_at_300_K_per_cm3": 1.7e+21, "valence_top_at": "near k = (0.29, −0.37, 0.02)", "distance_to_the_next_valence_band_eV": 0.0}, "ground_state": {"method": "r²SCAN+rVV10", "program": "dft", "energy_above_hull_meV_per_atom": 0, "magnetic_order": "none"}, "notes_on_the_results": {"notes": ["Holes, whose edge lies at a point near k = (0.29, −0.37, 0.02): 15.1 mₑ at 13° from [11−1], 27.0 at 10° from [111] and 69 at 19° from [1−10], with a harmonic mean of 25.5. Within the layers the mass runs from 27.0 mₑ at 12° from [111] to 44.9 at 9° from a, with a harmonic mean of 33.7. Their density-of-states mass, with all bands and valleys, is 16.6 mₑ. At the edge's own wavevector, the next band lies 0.07 eV lower. Among the states within 0.1 eV of the edge, that vertical distance falls to zero."]}, "run_times": {"this_property": ["r²SCAN+rVV10 single point with band energies, 6 runs (61 atoms, 24 k-points): from 12 s (bands at 1 k-point) to 49 s (bands at 320 k-points) on 16 vCPUs (AMD EPYC), summing to 3.5 min.", "BoltzTraP2, band interpolation and Boltzmann transport (61 atoms, 8 bands, 528 irreducible k-points): 6 s on 4 vCPUs (Intel Xeon).", "Together these used 57 vCPU-minutes."]}}